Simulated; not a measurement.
{"formula": "Ce(SH)2Br", "space_group": "P2_1/m", "property": "band gap", "method": {"name": "HSE06, without phonons or spin–orbit coupling", "program": "dft", "known_error": "We have no test on such magnets, and in our tests on 44 magnetic insulators of 3d metals HSE06 missed the measured gap by 0.7 eV on average."}, "notes": ["Whether the gap is direct is judged in the zone of the magnetic cell, which is twice as large as the crystal's primitive cell and folds its bands.", "The remaining notes are on the crystal's structure and ground state.", "r²SCAN leaves the 4f electron of trivalent Ce at the Fermi level, which can make an insulator a metal. A partly filled 4f shell has several states in r²SCAN, and a calculation can end in one that is up to 0.1 eV per atom above the lowest.", "r²SCAN can choose the wrong magnetic order, or give one to a crystal that really has none."], "caution": "The crystal's structure or ground state is in some doubt; see the notes after the results.", "structure": {"cell": {"a": 7.771, "b": 4.452, "c": 7.951, "beta": 118.32}, "sites": [["Ce", "2e", 0.1676, 0.25, 0.3329], ["H", "2e", 0.2601, 0.25, 0.8439], ["H", "2e", 0.6201, 0.25, 0.2582], ["S", "2e", 0.0956, 0.25, 0.6757], ["S", "2e", 0.5931, 0.25, 0.4127], ["Br", "2e", 0.7877, 0.25, 0.9222]], "relaxed_in": "r²SCAN", "starting_structure": "a calculated one, made by putting other elements into a structure from the Materials Project or the Crystallography Open Database and relaxing it with the learned potential PET-OMat"}, "values": {"band_gap_eV": 3.57, "gap_type": "direct", "least_direct_gap_eV": 3.57}, "ground_state": {"method": "r²SCAN", "program": "dft", "energy_above_hull_meV_per_atom": 0, "band_gap_eV": 1.01, "magnetic_order": "antiferromagnetic", "kind_of_order_is_decided_in_this_method": false}, "notes_on_the_results": {"notes": ["The remaining notes are on the crystal's structure and ground state.", "The magnetic order is undecided, since the states that were compared may fill their orbitals differently.", "In its magnetic order, a distortion shifts atoms by up to 0.01 Å, which is averaged out in the structure that is given."]}, "run_times": {"this_property": ["HSE06 single point with band energies (24 atoms, 3×3×3 k-mesh, bands at 10 k-points, spin-polarised): 13 min on 32 vCPUs (Intel Xeon)."]}}